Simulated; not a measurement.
{"formula": "Sr2Pt4GaSb3", "space_group": "P-4m2", "property": "plasma frequency and Fermi velocity", "method": {"name": "r²SCAN", "program": "The DFT code and BoltzTraP2 26.3.1", "known_error": "In our tests on 28 metals, its plasma frequencies missed the measured ones by 13% in the median and were mostly too high, most of all in the magnets Fe and FeSn, at 1.7 and 2.6 times the measured."}, "notes": ["BoltzTraP2 interpolated the bands from 594 irreducible k-points. The sums over the Fermi surface are at 300 K, without spin–orbit coupling. The plasma frequency is Drude's, unscreened. All electrons are taken to have one mean free path λ, which isn't calculated. Correlations that make electrons heavier are left out."], "values": {"plasma_frequency_eV": 4.58, "rms_fermi_velocity_1e5_m_per_s": 5.98, "resistivity_times_mean_free_path_1e-16_ohm_m2": 15.2, "lowest_plasma_frequency_eV": 3.62, "highest_plasma_frequency_eV": 4.99, "resistivity_times_mean_free_path_along_best_axis_1e-16_ohm_m2": 12.5, "resistivity_times_mean_free_path_along_worst_axis_1e-16_ohm_m2": 26.8}, "structure": {"cell": {"a": 4.604, "c": 10.556}, "sites": [["Sr", "2g", 0, 0.5, 0.2496], ["Pt", "1a", 0, 0, 0], ["Pt", "1b", 0.5, 0.5, 0], ["Pt", "2g", 0, 0.5, 0.6188], ["Ga", "1c", 0.5, 0.5, 0.5], ["Sb", "1d", 0, 0, 0.5], ["Sb", "2g", 0, 0.5, 0.8698]], "relaxed_in": "r²SCAN", "starting_structure": "a calculated one from the Alexandria database"}, "ground_state": {"method": "r²SCAN", "program": "dft", "energy_above_hull_meV_per_atom": 28, "magnetic_order": "none"}, "notes_on_the_results": {"notes": ["The plasma frequency is 4.99 eV in the ab plane and 3.62 along c, with a root mean square of 4.58. On their own k-mesh, these sums have 0.50 states per eV and atom at the Fermi level.", "The resistivity times λ is 12.5 × 10⁻¹⁶ Ω m² in the ab plane and 26.8 along c, with a harmonic mean of 15.2."]}, "run_times": {"this_property": ["r²SCAN single point with band energies (10 atoms, 196 k-points, bands at 40 k-points): 29 s on 4 vCPUs (AMD EPYC).", "r²SCAN single point with band energies, 6 runs (10 atoms, 196 k-points): from 17 s (bands at 105 k-points) to 40 s (bands at 320 k-points) on 16 vCPUs (AMD EPYC), summing to 3.3 min.", "BoltzTraP2, band interpolation and Boltzmann transport, 4 runs (10 atoms, 6 bands): from 6 s (40 irreducible k-points) to 9 s (594 irreducible k-points) on 4 vCPUs (AMD EPYC), summing to 28 s.", "Together these used 56 vCPU-minutes."]}}